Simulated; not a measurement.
{"formula": "Tl2CuF4", "space_group": "I4/mmm", "property": "electric field gradients and quadrupole couplings", "method": {"name": "r²SCAN+U (U = 3 eV on Cu)", "program": "dft", "known_error": "In our tests on 74 crystals, none a known magnet or with a U, 83 quadrupole couplings lay typically 10% from the measured ones, but small ones can be far off, and in four salts with nearly degenerate d orbitals Fe's Mössbauer splittings were mostly 1.6 to 3 times too large."}, "notes": ["The gradients are for atoms at rest. Vzz is the tensor's principal value of largest size. A coupling is the size of eQVzz/h, for the isotope's tabulated quadrupole moment Q (Stone, IAEA, INDC(NDS)-0833, 2021). A site's number counts its element's sites in the structure's order.", "Spin–orbit coupling is left out, which can move the gradients at and beside Tl. In our tests it moved some heavy elements' by next to nothing, and Bi's in Bi₂Se₃ by over half.", "We haven't compared a gradient at Tl with measurement, so the known error doesn't cover it.", "The gradients are those of the magnetic state, whose order, uneven filling of the orbitals or slight distortion can give a site a gradient or an asymmetry that the structure's symmetry forbids. Where it makes a site's atoms differ, the largest is given. An NQR line leaves out the hyperfine field of that order, which would split it.", "The remaining notes are on the crystal's structure and ground state.", "In our tests on five chlorides and bromides, the gap in r²SCAN with a U was up to 1.5 eV too narrow. We have tested no fluoride, whose gap may be several eV too narrow.", "r²SCAN+U can choose the wrong magnetic order, or give one to a crystal that really has none.", "Where Cu is beyond divalent, the gap and the moments can be false: r²SCAN with a U gave both to LaCuO₃, whose films are paramagnetic metals (Wang et al., arXiv:2504.07369, 2025)."], "caution": "The crystal's structure or ground state is in some doubt; see the notes after the results.", "values": {"sites": {"Tl": {"Vzz_1e21_V_per_m2": -0.46, "asymmetry": 0.0}, "Cu": {"Vzz_1e21_V_per_m2": 26.3, "asymmetry": 0.0, "Vzz_axis": "along c (towards a neighbouring F)", "isotope": "63Cu", "quadrupole_coupling_size_MHz": 140, "highest_NQR_line_MHz": 69.9}, "F1": {"Vzz_1e21_V_per_m2": 6.36, "asymmetry": 0.26}, "F2": {"Vzz_1e21_V_per_m2": 8.12, "asymmetry": 0.0}}}, "structure": {"cell": {"a": 4.182, "c": 13.538}, "sites": [["Tl", "4e", 0, 0, 0.3567], ["Cu", "2a", 0, 0, 0], ["F", "4c", 0, 0.5, 0], ["F", "4e", 0, 0, 0.1394]], "relaxed_in": "r²SCAN+U (U = 3 eV on Cu)", "starting_structure": "a calculated one from the Materials Project"}, "ground_state": {"method": "r²SCAN+U", "program": "dft", "energy_above_hull_meV_per_atom": 7, "magnetic_order": "antiferromagnetic"}, "notes_on_the_results": {"notes": ["By Löwdin's projections, Cu's d orbitals hold 9.17 electrons, and dxy + dx²−y² − (dxz + dyz)/2 − dz² is +0.79, with z along the axis of Vzz. These counts move charge from anions to cations, so they compare only between sites with like neighbours, and to about 0.03 electron. A positive imbalance makes Vzz more positive, but uneven p orbitals, which aren't counted, often outweigh it.", "The remaining notes are on the crystal's structure and ground state.", "The crystal lies 7 meV per atom above another structure of this formula, one from our own calculations in space group Cmce.", "The electrons with a U may settle in several states, and this is the lowest that a search found in this cell."]}, "run_times": {"this_property": ["r²SCAN+U single point with electric field gradients (14 atoms, 200 k-points, spin-polarised): 11 s on 16 vCPUs (AMD EPYC).", "r²SCAN+U single point (14 atoms, 200 k-points, spin-polarised): 11 s on 16 vCPUs (AMD EPYC).", "Together these used 5.9 vCPU-minutes."]}}